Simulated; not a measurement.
{"formula": "Sr4Ag3Ge", "space_group": "Pmm2", "property": "Bader charges", "method": {"name": "r²SCAN, with Bader's analysis of the density", "program": "our DFT code", "known_error": "In our tests on over 100 crystals, our DFT code's and VASP's mean charges of an element differed by 0.01 e in the median, and by about 0.3 e at most, in perchlorates, where our DFT code's match a calculation with all the electrons."}, "notes": ["Sites are numbered by element in the order of the structure's list, and are given only where an element's atoms differ by 0.05 e or more.", "A Bader charge is not an oxidation state: in a salt it's usually smaller, and in an alloy it also counts how the atoms share the space.", "Our own script averages the atoms' charges, and gives any maximum of the density on a bond between two like atoms of a non-metal or metalloid to those atoms.", "Electrons between the atoms, as in an electride, count as an atom's unless the density has a maximum there."], "caution": "The crystal's structure or ground state is in some doubt; see the notes after the results.", "structure": {"cell": {"a": 4.61, "b": 4.684, "c": 11.564}, "sites": [["Sr", "1a", 0, 0, 0], ["Sr", "1b", 0, 0.5, 0.2676], ["Sr", "1c", 0.5, 0, 0.4928], ["Sr", "1d", 0.5, 0.5, 0.7858], ["Ag", "1a", 0, 0, 0.7047], ["Ag", "1b", 0, 0.5, 0.569], ["Ag", "1c", 0.5, 0, 0.1939], ["Ge", "1d", 0.5, 0.5, 0.0705]], "relaxed_in": "r²SCAN", "starting_structure": "a calculated one from the Alexandria database"}, "values": {"mean_charges_e": {"Sr": 1.3, "Ag": -1.22, "Ge": -1.55}, "charges_of_unlike_sites_e": {"Ag1": -1.23, "Ag2": -1.24, "Ag3": -1.18}, "mean_basin_volumes_Å3": {"Sr": 23.2, "Ag": 39.1, "Ge": 39.5}}, "ground_state": {"method": "r²SCAN", "program": "our DFT code", "energy_above_hull_meV_per_atom": 59, "magnetic_order": "ferromagnetic", "kind_of_order_is_decided_in_this_method": false}, "notes_on_the_results": {"notes": ["The remaining notes are on the crystal's structure and ground state.", "The magnetic order is undecided, since no order with opposed spins was tried. DFT often gives a metal weak moments that the real one lacks, so this one's may not be real."]}, "run_times": {"this_property": ["Our DFT code, r²SCAN single point with Bader charges (8 atoms, 384 k-points, spin-polarised): 76 s on 16 vCPUs (AMD EPYC)."]}}